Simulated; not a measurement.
{"formula": "Cs3Bi2Cl9", "space_group": "P-3m1", "property": "electronic permittivity and Born charges", "method": {"name": "HSE06 perturbation theory, with the ions held, on the structure from r²SCAN+rVV10", "program": "dft", "known_error": "In our tests of HSE06 on 19 crystals without moments, the electronic permittivity was typically 2% from the measured one, and at worst 35% too low."}, "notes": ["The indices and the reflectance, at normal incidence, hold well below the gap and above the vibrations, and the polarisability is by Clausius and Mossotti's relation. A single permittivity is a mean over directions, and the single index and the reflectance follow from the mean electronic permittivity. The principal indices are listed lowest first, and the birefringence is their spread.", "Tensors have x along a and y in the plane of a and b, and a Born tensor is that of the atom at its site's listed position, with a row for each direction of the field. An element's sites are numbered in the structure's order.", "The structure's stability wasn't tested in HSE06.", "The values leave out spin–orbit coupling.", "The remaining notes are on the crystal's structure and ground state.", "Without spin–orbit coupling, the gap in r²SCAN+rVV10 of a compound of Pb, Bi or Po can be far wider than the real one, as it is in PbTe and Bi₂Te₃.", "With spin–orbit coupling a gap in r²SCAN+rVV10 is usually too narrow, so it needn't be nearer the real one than the gap without."], "values": {"electronic_permittivity": 3.25, "refractive_index": 1.8, "principal_refractive_indices": [1.803, 1.803, 1.805], "birefringence": 0.002, "reflectance_below_the_gap": 0.082, "electronic_polarisability_Å3_per_formula_unit": 47.3, "electronic_permittivity_tensor": [[3.25, 0, 0], [0, 3.25, 0], [0, 0, 3.26]], "born_charges_e": [{"site": "Cs1", "mean": 1.29, "tensor": [[1.43, 0, 0], [0, 1.43, 0], [0, 0, 1.02]]}, {"site": "Cs2", "mean": 1.32, "tensor": [[1.25, 0, 0], [0, 1.25, 0], [0, 0, 1.46]]}, {"site": "Bi", "mean": 4.2, "tensor": [[4.18, 0, 0], [0, 4.18, 0], [0, 0, 4.22]]}, {"site": "Cl1", "mean": -1.61, "tensor": [[-0.73, 0, 0], [0, -2.42, -1.51], [0, -1.15, -1.67]]}, {"site": "Cl2", "mean": -1.25, "tensor": [[-1.54, 0.48, -0.6], [0.48, -0.98, 0.35], [-0.69, 0.4, -1.23]]}]}, "structure": {"cell": {"a": 7.546, "c": 9.373}, "sites": [["Cs", "1a", 0, 0, 0], ["Cs", "2d", "1/3", "2/3", 0.339], ["Bi", "2d", "1/3", "2/3", 0.8084], ["Cl", "3e", 0.5, 0, 0], ["Cl", "6i", 0.1663, 0.8337, 0.661]], "relaxed_in": "r²SCAN+rVV10", "starting_structure": "a calculated one from the Materials Project"}, "ground_state": {"method": "r²SCAN+rVV10", "program": "dft", "energy_above_hull_meV_per_atom": 0, "magnetic_order": "none"}, "notes_on_the_results": {"notes": ["The remaining notes are on the crystal's structure and ground state.", "The crystal's relaxation began in space group P321 with 14 atoms in the primitive cell, and ended within 0.03 Å of the higher symmetry of space group P-3m1."]}, "run_times": {"this_property": ["HSE06 single point (14 atoms, 9 k-points): 10 s on 16 vCPUs (AMD EPYC).", "HSE06 DFPT permittivity and Born charges with their ground state (14 atoms, 9 k-points, further k-points of its own for the field's response): 69 s on 16 vCPUs (AMD EPYC).", "Together these used 21 vCPU-minutes."]}}